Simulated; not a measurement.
{"formula": "NbMnIr6", "space_group": "P-6m2", "property": "magnetic ground state among collinear orders", "method": {"name": "r²SCAN", "program": "dft", "known_error": "On metals of V to Ni other than oxides and halides in our tests, it told rightly whether a magnet has a net moment or is an antiferromagnet in 82 of 96, made strong magnets' net moments 14% too large on average, and gave moments to 13 of 22 that have no magnetic order. Its competing phases and elements may have used any of our builds. Put on one zero, their energies agreed within 0.13 meV per atom in nine of ten, but about one magnetic run in fifty ended in another state."}, "notes": ["The moments are spins alone, and a site's is that within a sphere whose radius is about 0.4 of its atom's shortest bond.", "A label such as Ir1 counts that element's sites, in the structure's order.", "The values with spin–orbit coupling rest on a further run, with no atom moved and the spins started along c. All the others leave it out.", "Plain r²SCAN's moments in the antiferromagnetic metals that we tested were about right where the measured ones are large, but 1 to 2 μB too high where those are about 2 μB or less. Plain r²SCAN also gives moments, small or large, to many metals that have no magnetic order."], "caution": "Some of these results are doubtful; see the notes after them.", "structure": {"cell": {"a": 5.508, "c": 4.398}, "sites": [["Nb", "1a", 0, 0, 0], ["Mn", "1d", "1/3", "2/3", 0.5], ["Ir", "3j", 0.4978, 0.5022, 0], ["Ir", "3k", 0.8297, 0.1703, 0.5]], "relaxed_in": "r²SCAN", "starting_structure": "a calculated one from the Open Quantum Materials Database"}, "values": {"magnetic_order": "antiferromagnetic", "kind_of_order_is_decided_in_this_method": true, "net_moment_μB_per_formula_unit": 0.0, "site_moments_μB": {"Mn": [3.52, -3.52], "Ir1": [0.08, -0.08]}, "with_spin_orbit": {"sizes_of_spin_moments_μB": {"Mn": 3.5}}, "without_it_on_the_same_k_points": {"sizes_of_spin_moments_μB": {"Mn": 3.51}}, "list_of_orders": [{"order": "the ground state's order (spins opposed in none of the Mn–Mn pairs at 4.41 Å and 2/3 at 5.50 Å)", "energy_meV_per_magnetic_atom": -130}, {"order": "spins opposed in all of the Mn–Mn pairs at 4.41 Å and 2/3 at 5.50 Å", "energy_meV_per_magnetic_atom": -7.6}, {"order": "spins opposed in all of the Mn–Mn pairs at 4.41 Å and none at 5.50 Å", "energy_meV_per_magnetic_atom": -2.5}, {"order": "parallel spins", "energy_meV_per_magnetic_atom": 0}]}, "ground_state": {"method": "r²SCAN", "program": "dft", "energy_above_hull_meV_per_atom": 47}, "notes_on_the_results": {"notes": ["By their coarse meshes of k-points, the list's energies can be several meV off.", "Spins are parallel out to 4.40 Å, and opposed in 2/3 of the Mn–Mn pairs at 5.51 Å and in 2/3 at 7.05 Å. The spins form alternating (100) layers, 4.8 Å apart.", "This is the lowest state found from four collinear starts. The list's distances and energies, per Mn, are from rougher runs with fewer k-points, on the structure relaxed from parallel spins. With the two compared states relaxed and with the full k-points, this state lies 128 meV per Mn below parallel spins.", "By our own fit to the orders' energies, the couplings compete. So a non-collinear order, which this search leaves out, is likely to be lower."]}}